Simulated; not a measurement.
{"formula": "ZrNiZn2", "space_group": "F-43m", "property": "optical response and colour of a metal", "method": {"name": "r²SCAN", "program": "dft", "known_error": "In our tests on 21 metals, its reflectance near 633 nm missed the measured one by 4 percentage points in the median, but by 19 to 28 in copper, TiN and AuAl₂, and in an earlier test by 38 in VN."}, "notes": ["The spectrum is that of independent particles, without local fields or spin–orbit coupling. The free electrons' damping isn't calculated, but taken as 0.1 eV. The transitions between bands are smeared by 0.1 eV, and their lifetimes, which would smooth peaks and dips, are left out.", "A reflectance is a flat surface's at normal incidence, and the colour is that of its mirror reflection in daylight. They and ε are means over polarisations. The film is free-standing and has that mean ε, and the sunlight is AM1.5G. The sphere is far smaller than the wavelength, and a value for a range is a mean over photon energy. The dip is the lowest clear local minimum from 390 to 750 nm, and its place is only rough.", "The lowest plasmon is taken as the first energy at which ε₁ rises through zero with an ε₂ under 2, or under 5 if that zero is sharp. The strongest peak of energy loss can lie far higher. Over 8 eV ε₁ often grazes zero, so the plasmon can be many eV wide, and another zero could have counted. Its energy hasn't been tested against measurement."], "structure": {"cell": {"a": 6.172}, "sites": [["Zr", "4a", 0, 0, 0], ["Ni", "4c", 0.25, 0.25, 0.25], ["Zn", "4b", 0.5, 0.5, 0.5], ["Zn", "4d", 0.75, 0.75, 0.75]], "relaxed_in": "r²SCAN", "starting_structure": "a calculated one from the Open Quantum Materials Database"}, "values": {"unscreened_plasma_energy_of_free_electrons_eV": 3.03, "lowest_plasmon_eV": 15.27, "interband_onset_eV": 0.37, "reflectance_percent": {"450 nm": 45, "550 nm": 42, "633 nm": 51, "650 nm": 53}, "permittivity_at_633_nm": {"ε1": -1.1, "ε2": 16}, "dip_in_reflectance": {"wavelength_nm": 520, "reflectance_percent": 41}, "interband_ε2": {"0.5 eV": 7.9, "0.75 eV": 37, "1 eV": 50, "1.25 eV": 36, "1.5 eV": 29, "2 eV": 15, "3 eV": 18, "5 eV": 11}, "plasmonic_quality_−ε1/ε2_at_633_nm": 0.07, "colour_CIELAB": {"L*": 72, "a*": 7, "b*": -1, "C*": 7}, "sunlight_absorbed_by_an_opaque_piece_percent": 46, "daylight_through_a_10_nm_film_percent": 32, "absorption_of_a_small_sphere_in_water_um2_per_um3": {"400 to 700 nm": 13, "700 to 1350 nm": 4.3}, "mean_interband_ε2_from_800_to_2500_nm": 36}, "ground_state": {"method": "r²SCAN", "program": "dft", "energy_above_hull_meV_per_atom": 50, "magnetic_order": "none"}, "notes_on_the_results": {"notes": ["The mean ε₁ first rises through zero at 0.41 eV, but with an ε₂ of 15 that is too damped to count as a plasmon. The lowest zero that is sharp, or has little loss, is the plasmon at 15.27 eV.", "Up to 8 eV, the mean ε₂ of the transitions between bands has local peaks of 54 at 0.9 eV, 19 at 3.2 eV and 18 at 4.1 eV. It first reaches 1 at 0.37 eV. A clear window, in which it stays under 1 just above the plasmon, is looked for only where the plasmon lies under 5 eV.", "Between 0.5 and 5 eV, a small sphere of it in water absorbs with its most prominent peak at 3.54 eV, where its cross-section for each volume is 27 μm² per μm³ and ε is 0.27 + 13i. By 5 eV that cross-section has risen further, to 47. The sphere's plasmon needs ε₁ near −3.5 and a small ε₂.", "The remaining notes are on the crystal's structure and ground state.", "Another structure of this formula, one from Alexandria in space group Cmcm, lies 26 meV per atom below the crystal."]}, "run_times": {"this_property": ["r²SCAN single point with independent-particle optics (4 atoms, 1,024 k-points, 57 bands, k·p interpolation between the k-points): 21 s on 4 vCPUs (Intel Xeon)."]}}